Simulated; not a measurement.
{"formula": "YPt3", "space_group": "P6_3/mmc", "property": "plasma frequency and Fermi velocity", "method": {"name": "r²SCAN", "program": "The DFT code and BoltzTraP2 26.3.1", "known_error": "In our tests on 28 metals, its plasma frequencies missed the measured ones by 13% in the median and were mostly too high, most of all in the magnets Fe and FeSn, at 1.7 and 2.6 times the measured."}, "notes": ["BoltzTraP2 interpolated the bands from 7260 irreducible k-points. The sums over the Fermi surface are at 300 K, without spin–orbit coupling. The plasma frequency is Drude's, unscreened. All electrons are taken to have one mean free path λ, which isn't calculated. Correlations that make electrons heavier are left out."], "values": {"plasma_frequency_eV": 4.04, "rms_fermi_velocity_1e5_m_per_s": 3.51, "resistivity_times_mean_free_path_1e-16_ohm_m2": 12.0, "lowest_plasma_frequency_eV": 3.9, "highest_plasma_frequency_eV": 4.11, "resistivity_times_mean_free_path_along_best_axis_1e-16_ohm_m2": 11.6, "resistivity_times_mean_free_path_along_worst_axis_1e-16_ohm_m2": 13.0}, "structure": {"cell": {"a": 5.802, "c": 9.487}, "sites": [["Y", "2a", 0, 0, 0], ["Y", "2c", "1/3", "2/3", 0.25], ["Pt", "6g", 0.5, 0, 0], ["Pt", "6h", 0.8241, 0.6482, 0.25]], "relaxed_in": "r²SCAN", "starting_structure": "a calculated one from the Alexandria database"}, "ground_state": {"method": "r²SCAN", "program": "dft", "energy_above_hull_meV_per_atom": 22, "magnetic_order": "none"}, "notes_on_the_results": {"notes": ["The plasma frequency is 4.11 eV in the ab plane and 3.90 along c, with a root mean square of 4.04. On their own k-mesh, these sums have 0.88 states per eV and atom at the Fermi level.", "The resistivity times λ is 11.6 × 10⁻¹⁶ Ω m² in the ab plane and 13.0 along c, with a harmonic mean of 12.0.", "The remaining notes are on the crystal's structure and ground state.", "The crystal lies 22 meV per atom above another structure of this formula, a measured one (COD 1537937) in space group Pm-3m."]}, "run_times": {"this_property": ["r²SCAN single point with band energies, 28 runs (16 atoms, 245 k-points): from 12 s (bands at 30 k-points) to 1.9 min (bands at 320 k-points) on 16 vCPUs, summing to 26 min.", "BoltzTraP2, band interpolation and Boltzmann transport, 6 runs (16 atoms, 15 bands): from 5 s (30 irreducible k-points) to 90 s (2,576 irreducible k-points) on 4 vCPUs (AMD EPYC), summing to 2.3 min.", "BoltzTraP2, band interpolation and Boltzmann transport (16 atoms, 15 bands, 7,260 irreducible k-points): 6.1 min on 32 vCPUs (AMD EPYC).", "Together these used 10 vCPU-hours."]}}